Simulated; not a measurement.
{"property": "capture of carriers at a defect's level", "host": "monoclinic HfO₂", "formula": "HfO2", "space_group": "P2_1/c", "defect": "Si on a site of Hf next to Y on a site of Hf", "symbol": "Si_Hf–Y_Hf", "level": "(-1/-2)", "series": ["Capture at the levels of Si_Hf–Y_Hf in monoclinic HfO₂", "Capture at the (-1/-2) level of Si_Hf in monoclinic HfO₂, alone and with a neighbouring defect", "Capture at the (-1/-2) level of Y_Hf in monoclinic HfO₂, alone and with a neighbouring defect"], "method": "Every value is calculated by DFT, and not measured, in our plane-wave PAW DFT code. Each is under its method's name: the screened hybrid HSE06; DD-r²SCAN, which is r²SCAN with a share of 1/ε∞ = 0.22 of unscreened exact exchange; the middle-range hybrid HISS; or plain r²SCAN, whose gap is too narrow. The cell has 144 sites, on r²SCAN's lattice, with one mean-value k-point and smooth cutoffs centred on 510 eV (HSE06 and HISS) and 540 eV (DD-r²SCAN and r²SCAN). Each charge's start came from a search of many sites, shapes and spins in r²SCAN and HSE06, on an earlier build. HSE06 relaxed those starts. To find two states that a downhill path joins, one charge's structure is then given the other charge and relaxed. Each method relaxed both states at those spins, and followed each along the line through the minima, with closed shells kept unpolarised. Lower electronic states were searched for at both minima's structures, and not at the other points. The points take a looser SCF tolerance than the default, which moved a test's energy by under 0.2 meV. Where the carrier leaves its orbital on the defect, the difference of the two curves is extended as a straight line. Levels have Kumagai and Oba's correction (Phys. Rev. B 89, 195205), and count from that method's own band edges. The ions beyond the cell are added, as a second vibration that a point charge displaces, to the relaxation energies, Huang–Rhys factors, light, barriers and cross-sections. Cross-sections follow Alkauskas, Yan and Van de Walle (Phys. Rev. B 90, 075202), on each method's anharmonic curves. All take HSE06's electron–phonon coupling with the bands within 26 meV of the edge, uncorrected for the cell's charge, and a point charge's Sommerfeld factor at HSE06's harmonic mean mass. That analysis is by our own code. There is no spin–orbit coupling, dispersion term, vibrational entropy or narrowing of the gap by vibrations.", "lab_check": {"result": "This kind missed most of the marks that were set before it was compared with measurements. Only its levels passed. The figures are HSE06's, mostly for Si, Ge and GaN, and no gate oxide or silicon nitride was checked.", "levels": "Passed in HSE06 and DD-r²SCAN, and missed in the other two. 55 of 57 were found, and missed by 0.13 eV on average (10% of the gap), and by up to 0.67. DD-r²SCAN's missed by 0.13, HISS's by 0.18 and r²SCAN's by 0.28. Differences within a host missed by 0.14 eV, which is 90% of their mean size, though those over 0.2 eV had the right sign in 93% of pairs. The only three in oxides (Ga₂O₃ and ZnO) were all about 0.4 eV too shallow (34 to 71% of their depth). HSE06's gaps of GaN and AlN are 8% too narrow, and the other hybrids' 5 to 16% too wide. Oxides' gaps may be further off.", "relaxation_energies": "Missed. 20 were too large by 0.17 eV on average (53% of the measured mean), as an offset and not a factor, and the other hybrids' were larger still. In GaN about 0.07 eV of that comes from how the measured ones are defined. Changes within a host were good to 28%, and those over 0.1 eV had the right sign in 96% of pairs. Ten phonon energies were 37% too low, largely as they leave out the ions beyond the cell.", "light": "Missed. All 16 energies were too low, by 0.45 eV on average (17%; DD-r²SCAN's missed by 12% and HISS's by 11%) and by up to 1.3 in ZnO, though changes over 0.2 eV within a host all had the right sign. Ten widths in GaN were within 11% on average, but their order was unreliable.", "cross_sections": "Missed badly. 30 of 44 got a value. The 16 that release under three times their relaxation energy were off by a median factor of 10, and by up to 10⁵. The other 14 were off by a median factor of about 6,000, and by up to 10¹⁰ or more, nearly all too low, as were all 7 at attractive centres.", "barriers": "Missed. The cross-sections' own had a value for only 11, which missed by 0.02 eV on average, or as much as their size. Of the 16 classical barriers on the curves, 8 were under 0.1 eV, and the rest were 0.12 to 2.3 eV. So a high barrier or a small cross-section here doesn't show that the real capture is slow."}, "known_error": "A random sample, of 69 levels of 25 defects, was repeated in HSE06 in a cell about twice as large, at one k-point. In gaps over 2 eV the levels moved by 0.3% of the gap on average, the relaxation energies by 1.5% of their mean and the barriers by 5% of theirs. In narrower gaps those were 1.3%, 7% and 27%, the last mostly in a few cases. Cross-sections typically moved under twofold, but at worst by over 10⁵ (in Ge). By the later, fuller set of those repeats, about one in nine distances between the minima, and one in seven Huang–Rhys factors, moved by 10% or more. Searching 26 crossings in all coordinates changed their barriers by about 20% of their mean, and lowered 5 by over 0.1 eV. In a small cell, VASP's HSE06 repeated 172 sums of the two relaxation energies to 0.3% of their mean in the wider gaps, and to 0.5% in the narrower. In one more it ended in another electronic state, and was 55% higher. A barrier that rests on an extended curve is rough. Searching 61 defects again, with three times the random moves, found a lower state at 7 of their 183 stable charges (4%).", "definitions": "Q is the mass-weighted distance along the straight line from the higher charge's minimum (x = 0) to the lower's (x = 1). A charge's relaxation energy is its energy at the other's structure above its own minimum. Its phonon energy is from the cell's curvature along Q about that minimum, and its Huang–Rhys factor counts the phonons in its relaxation. A barrier on the curves is the least classical energy at which the two states meet, with the carrier at its band's edge. Tunnelling or a crossing off the line can make a real activation energy far lower, and a repulsive centre's field adds to it. Marcus's is (released − λ)²/4λ, for the mean relaxation energy λ, where the two are within twofold. A capture is inverted if it releases more than the final charge's relaxation energy. Light's energies are vertical ones, between the level and that band's edge. They're given where they lie in the gap and both charges keep the carrier on the defect, and don't show that it glows. A width is at half height, for a Gaussian. It takes one vibration along the line for all those in the cell, and so is narrower than they would give wherever soft and stiff ones both take part. A cross-section is for direct capture by many phonons alone, into one final structure, and is the coefficient over √(3kT/m), with the density-of-states mass. It leaves out capture through excited or hydrogen-like states, other vibrations, Auger capture and light, so a real one can be far larger. The carrier is taken to be in its band, though many oxides trap holes by themselves. A host's atom between the sites, with an empty site beside it, has sometimes just swung aside by about 1 Å, with its bonds whole. A small v is a vacancy.", "notes_with_values_in_HSE06_unless_they_name_another_method": ["In this host HSE06 traps a hole with no defect, about 0.11 eV from its band's edge. So a defect binds one only by as much as its level is deeper than that.", "Some of these results are doubtful; see the notes after them."], "band_gap_eV": {"HSE06": 5.72, "DD-r²SCAN": 6.58, "HISS": 6.58, "r²SCAN": 4.59}, "level_above_valence_band_eV": {"HSE06": 5.1, "DD-r²SCAN": 5.53, "HISS": 5.78, "r²SCAN": 4.22}, "distance_between_the_minima_u½Å": {"HSE06": 4.91, "DD-r²SCAN": 5.06, "HISS": 5.05, "r²SCAN": 4.83}, "longest_move_of_an_atom_Å": {"HSE06": 0.71, "DD-r²SCAN": 0.73, "HISS": 0.73, "r²SCAN": 0.7}, "part_of_each_relaxation_energy_from_ions_beyond_the_cell_eV": 0.28, "states": [{"charge": -1, "net_spin_μB": 0, "structure_in_HSE06": "One Si lies 0.78 Å from a 7-fold site of Hf, with 4 O at 1.63 to 1.70 Å. One Y lies on a 7-fold site of Hf, with 7 O at 2.13 to 2.37 Å. Those two atoms are 3.93 Å apart.", "relaxation_energy_eV": {"HSE06": 2.33, "DD-r²SCAN": 2.46, "HISS": 2.56, "r²SCAN": 2.14}, "phonon_energy_meV": {"HSE06": 54, "DD-r²SCAN": 55, "HISS": 56, "r²SCAN": 53}, "Huang_Rhys_factor": {"HSE06": 41.0, "DD-r²SCAN": 43.0, "HISS": 44.0, "r²SCAN": 39.0}}, {"charge": -2, "net_spin_μB": 1, "structure_in_HSE06": "One Si lies 0.63 Å from a 7-fold site of Hf, with 3 O at 1.64 to 1.69 Å. One Y lies on a 7-fold site of Hf, with 7 O at 2.14 to 2.36 Å. Those two atoms are 3.74 Å apart.", "relaxation_is_a_rough_one_from_an_extended_curve_in": "HSE06, DD-r²SCAN, HISS and r²SCAN", "relaxation_energy_eV": {"HSE06": 1.93, "DD-r²SCAN": 2.13, "HISS": 2.27, "r²SCAN": 1.67}, "phonon_energy_meV": {"HSE06": 28, "DD-r²SCAN": 29, "HISS": 29, "r²SCAN": 27}, "Huang_Rhys_factor": {"HSE06": 63.0, "DD-r²SCAN": 68.0, "HISS": 71.0, "r²SCAN": 54.0}}], "electron_capture": {"reaction": "Si_Hf–Y_Hf(-1) + e⁻ → Si_Hf–Y_Hf(-2)", "centre": "repulsive", "energy_released_eV": {"HSE06": 0.62, "DD-r²SCAN": 1.05, "HISS": 0.79, "r²SCAN": 0.37}, "barrier_rests_on_an_extended_curve_in": "HSE06, DD-r²SCAN, HISS and r²SCAN", "Marcus's_barrier_eV": {"HSE06": 0.27, "DD-r²SCAN": 0.17, "HISS": 0.27, "r²SCAN": 0.31}, "absorbed_light_that_frees_the_carrier_eV": {"HSE06": 2.94, "DD-r²SCAN": 3.5, "HISS": 3.36, "r²SCAN": 2.5}, "direct_multiphonon_cross_section_at_300_K_cm²": {"HSE06": 4.9e-23, "DD-r²SCAN": 6.8e-21, "HISS": 9e-24, "r²SCAN": 5.2e-24}, "its_range_among_the_hybrids_in_decades": 2.9, "in_HSE06": {"coupling_eV_per_u½Å": 0.015, "coupling_taken_at": "Si_Hf–Y_Hf(-2)", "Sommerfeld_factor_at_300_K": 0.009, "coefficient_at_300_K_cm³_per_s": 4.6e-16, "cross_section_cm²": {"150 K": "under 1e-24", "450 K": 6.7e-21}, "its_activation_energy_near_300_K_eV": 0.36}}, "hole_capture": {"reaction": "Si_Hf–Y_Hf(-2) + h⁺ → Si_Hf–Y_Hf(-1)", "centre": "attractive", "energy_released_eV": {"HSE06": 5.1, "DD-r²SCAN": 5.53, "HISS": 5.78, "r²SCAN": 4.22}, "barrier_on_the_curves_eV": {"HSE06": "not found, as the level stops moving", "DD-r²SCAN": "not found, as the level stops moving", "HISS": "not found, as the level stops moving", "r²SCAN": "not found, as the level stops moving"}, "Marcus's_barrier_eV": {"HSE06": 1.04, "DD-r²SCAN": 1.14, "HISS": 1.17, "r²SCAN": 0.7}, "emitted_light_eV": {"HSE06": 2.78, "DD-r²SCAN": 3.08, "HISS": 3.22, "r²SCAN": 2.08}, "its_width_at_0_K_eV": {"HSE06": 0.46, "DD-r²SCAN": 0.46, "HISS": 0.46, "r²SCAN": 0.44}, "no_cross_section": "The curves give none."}, "agreement_between_methods": {"the_level_lies": {"in the gap's upper half": "HSE06, DD-r²SCAN, HISS and r²SCAN"}, "the_electron's_capture_is": {"not inverted": "HSE06, DD-r²SCAN, HISS and r²SCAN"}, "the_hole's_capture_is": {"inverted": "HSE06, DD-r²SCAN, HISS and r²SCAN"}, "range_of_λ_among_the_hybrids_as_percent_of_its_mean": 13}, "atoms_in_HSE06": {"orbital_that_takes_the_carrier": "By Löwdin's projections at x = 0.5 and one k-point, which can make like atoms differ, it has 55% on Si1 (mostly s), 7% on O4 (mostly p) and 6% on O1 (mostly p), and 3% on the half of the atoms that is furthest from the defect.", "bonds_and_near_distances_that_change_most_Å_from_-1_to_-2": ["O4–Si1 1.702 → 2.617", "Hf3–O4 2.490 → 2.150", "Hf1–O4 2.405 → 2.139", "Hf2–O4 2.290 → 2.074", "O1–Y1 2.341 → 2.203", "O11–Hf4 2.307 → 2.188"], "columns": "atom | place at x = 0, in Å from the defect's middle | move to x = 1, in Å | moments at x = 0 and 1, in μB | Bader charges likewise", "nearest_atoms": ["Si1 | -1.18 1.51 0.43 | 0.09 -0.23 -0.22 | 0.00 0.56 | 3.27 2.51", "Y1 | 1.18 -1.51 -0.43 | 0.08 -0.06 -0.01 | 0.00 0.00 | 2.27 2.26", "O1 | -0.20 0.20 0.37 | 0.33 -0.03 -0.08 | 0.00 0.06 | -1.56 -1.55", "O2 | -0.55 2.56 -0.65 | 0.07 -0.01 -0.03 | 0.00 0.06 | -1.55 -1.55", "O3 | -0.68 1.96 1.95 | -0.17 -0.17 -0.14 | 0.00 0.04 | -1.53 -1.53", "O4 | -2.77 2.01 0.78 | -0.55 0.29 0.33 | 0.00 0.04 | -1.56 -1.38", "O5 | -0.58 -2.65 -0.78 | 0.01 0.01 0.01 | 0.00 0.00 | -1.37 -1.37", "O6 | 0.47 -0.84 -2.42 | 0.03 -0.03 -0.02 | 0.00 0.00 | -1.36 -1.37", "O7 | 1.97 -3.06 1.03 | 0.01 -0.02 0.01 | 0.00 0.00 | -1.42 -1.42", "O8 | 2.88 -0.36 -1.48 | 0.02 0.00 -0.01 | 0.00 0.00 | -1.42 -1.42", "O9 | 2.36 -0.44 1.24 | 0.07 -0.01 0.03 | 0.00 0.00 | -1.41 -1.41", "O10 | 2.40 -3.12 -1.67 | 0.02 -0.03 -0.01 | 0.00 0.00 | -1.41 -1.41", "Hf1 | -2.06 3.31 2.67 | -0.07 -0.06 -0.06 | 0.00 0.01 | 2.76 2.76", "Hf2 | -3.79 3.60 -0.51 | -0.02 -0.01 0.08 | 0.00 0.01 | 2.78 2.77", "O11 | -2.75 4.62 1.19 | 0.07 0.12 0.01 | 0.00 0.00 | -1.42 -1.41", "Hf3 | -4.26 0.56 2.15 | 0.02 0.08 -0.02 | 0.00 0.01 | 2.75 2.77", "Hf4 | -1.63 6.25 -0.01 | -0.01 0.00 0.01 | 0.00 0.00 | 2.76 2.76"]}, "curves_in_HSE06": {"columns": "x | Q in u½Å | the cell's energy in eV above its own minimum, of Si_Hf–Y_Hf(-1) | of Si_Hf–Y_Hf(-2). Brackets mark a point that the curve leaves out, as one charge's electrons are changing their state there or before it, and a dash one that wasn't obtained.", "points": ["-0.42 | -2.05 | 2.658 | (3.593)", "-0.33 | -1.63 | 1.450 | (2.388)", "-0.24 | -1.17 | 0.633 | (1.574)", "-0.17 | -0.81 | 0.271 | (1.213)", "0.00 | 0.00 | 0.000 | (0.940)", "0.17 | 0.82 | 0.163 | (0.997)", "0.33 | 1.64 | 0.511 | 0.796", "0.50 | 2.46 | 0.915 | 0.494", "0.67 | 3.27 | 1.314 | 0.233", "0.83 | 4.09 | 1.687 | 0.061", "1.00 | 4.91 | 2.042 | 0.000", "1.26 | 6.17 | 2.613 | 0.152", "1.51 | 7.40 | 3.300 | 0.604", "1.77 | 8.69 | 4.249 | 1.401", "2.05 | 10.05 | 5.574 | 2.610"]}, "host_crystal": {"primitive_cell_Å": ["5.1136 0.0000 -0.0068", "0.0000 5.1816 0.0000", "-0.8647 0.0000 5.2237"], "supercell_matrix": [[-1, 2, -1], [1, 2, 1], [2, -1, -1]], "nearest_image_Å": 12.4, "means_over_directions_in_r²SCAN": {"optical_permittivity": 4.55, "static_permittivity": 17.6, "mean_longitudinal_optical_phonon_meV": 83}, "masses_of_one_band_and_valley_in_HSE06": {"electron": {"density_of_states": 1.6, "harmonic_mean": 1.3}, "hole": {"density_of_states": 3.1, "harmonic_mean": 2.7}}}, "notes_on_the_results": {"notes_with_values_in_HSE06_unless_they_name_another_method": ["When the lowest Si_Hf–Y_Hf(-1) was given an electron, it relaxed to a state 0.57 eV above the lowest Si_Hf–Y_Hf(-2).", "In HSE06, DD-r²SCAN, HISS and r²SCAN the level stops moving along the line before it reaches the valence band. An excited state, which an extended curve may follow, or other motions could still take it there, so this doesn't show that holes are captured slowly.", "In HSE06, DD-r²SCAN, HISS and r²SCAN an atom moves by over 0.6 Å, so one straight vibration describes the change only roughly."]}, "run_times": ["HSE06 relaxation and search for lower electronic states in our DFT code, 4 runs (144 atoms): 29 to 42 s each on one H100.", "HSE06 in our DFT code: both charges' relaxations, the points of both curves, and the searches for lower electronic states (144 atoms): 286 s on one H100.", "HSE06 relaxation of the perfect supercell, and band edges in the primitive cell, in our DFT code (144 atoms): 19 s on one H200.", "HSE06 electron–phonon couplings with the band edges in our DFT code (144 atoms): 109 s on one H100.", "DD-r²SCAN in our DFT code: both charges' relaxations, the points of both curves, and the searches for lower electronic states (144 atoms): 356 s on one H100.", "DD-r²SCAN relaxation of the perfect supercell, and band edges in the primitive cell, in our DFT code (144 atoms): 17 s on one H200.", "HISS in our DFT code: both charges' relaxations, the points of both curves, and the searches for lower electronic states (144 atoms): 323 s on one H100.", "HISS relaxation of the perfect supercell, and band edges in the primitive cell, in our DFT code (144 atoms): 49 s on one H200.", "r²SCAN in our DFT code: both charges' relaxations, the points of both curves, and the searches for lower electronic states (144 atoms): 1,511 s on 32 vCPUs (AMD EPYC 9755).", "r²SCAN relaxation of the perfect supercell, and band edges in the primitive cell, in our DFT code (144 atoms): 20 s on 32 vCPUs (AMD EPYC)."]}